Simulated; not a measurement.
{"formula": "Y2Mo4O15", "space_group": "P2_1/c", "property": "the gap and the moments in a hybrid functional", "method": {"name": "a hybrid functional, starting from the crystal as relaxed in r²SCAN", "program": "dft", "settings": {"hybrid": "B3LYP"}, "run_in": "B3LYP", "as_run": ["The DFT code calculated the crystal as relaxed in r²SCAN, with no atom moved, in B3LYP, which has 20% exact exchange at every range, with parameters fitted to molecules."], "in_general": "Bands and any moments are made self-consistent in the hybrid from the ground state's magnetic order, with atoms held and without spin–orbit coupling. The less a crystal screens, the more exact exchange it needs. In our tests against 125 nonmagnetic solids' measured gaps, HSE06 was mostly nearer where PBE0 gave under 5 eV, which averaged 0.5 too wide. PBE0 was nearer above. Beyond 6.5 eV both fell short. The DFT code gives the levels and the moments, and our own scripts find the band edges among them."}, "notes": ["The DFT code calculated the crystal as relaxed in r²SCAN, with no atom moved, in B3LYP, which has 20% exact exchange at every range, with parameters fitted to molecules."], "values": {"band_gap_by_B3LYP_in_eV": 5.13}, "structure": {"cell": {"a": 6.818, "b": 9.605, "c": 10.587, "beta": 105.27}, "sites": [["Y", "4e", 0.2892, 0.0231, 0.7246], ["Mo", "4e", 0.1196, 0.0962, 0.1551], ["Mo", "4e", 0.4195, 0.7435, 0.9893], ["O", "2a", 0, 0, 0], ["O", "4e", 0.0523, 0.0292, 0.2914], ["O", "4e", 0.1108, 0.2227, 0.6461], ["O", "4e", 0.2557, 0.6352, 0.3843], ["O", "4e", 0.2814, 0.6529, 0.0821], ["O", "4e", 0.3767, 0.0567, 0.1812], ["O", "4e", 0.3802, 0.168, 0.9006], ["O", "4e", 0.4791, 0.1266, 0.6039]], "relaxed_in": "r²SCAN", "starting_structure": "a measured one from the Crystallography Open Database"}, "notes_on_the_results": {"notes": ["Band gap (B3LYP): 5.13 eV, indirect, from the zone-boundary point k = (0.5, 0, 0) to Γ. The least direct gap is 5.19 eV, at the zone-boundary point k = (0.5, 0, 0). r²SCAN's own gap is 3.76 eV, and its least direct gap is 3.82 eV. Here k is in the reciprocal axes of the conventional cell."]}, "run_times": {"this_calculation": ["B3LYP single point with band energies (42 atoms, 12 k-points, bands at 7 k-points): 60 s on 32 vCPUs (Intel Xeon)."]}}